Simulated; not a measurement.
{"formula": "K3Tm2ScSe6", "space_group": "C2/m", "property": "refractive index and optical absorption", "method": {"name": "r²SCAN+rVV10 by independent particles, moved to HSE06's gap, without excitons, local fields, phonons or spin–orbit coupling", "program": "our DFT code", "known_error": "We have no test with 4f electrons held in the core, and in our tests on 54 other crystals with direct gaps over 1.2 eV, it missed the refractive index measured below the gap by 3% on average."}, "notes": ["The 4f electrons of Tm are held in the core, so every transition from or to them is missing, and the real crystal can absorb light below these onsets.", "The onsets share the error of HSE06's gap. In our tests on six semiconductors with 4f electrons in the core, HSE06's gap was narrower than the measured one, mostly an edge of absorption, by 0.35 eV on average and by up to 0.6.", "Coordinates of k are in the reciprocal axes of the conventional cell.", "The remaining notes are on the crystal's structure and ground state.", "Tm is calculated as trivalent, with its 4f electrons held in the core, so their moment and levels are left out. Its PAW file is pslibrary's, regenerated with an added f projector that was set by agreement with VASP.", "Tm's empty 4f level may really lie below the conduction band, and narrow the gap.", "The gap in r²SCAN+rVV10 is usually too narrow, unless a real 4f level lies inside it."], "values": {"refractive_index_at_long_wavelengths": 2.31, "electronic_permittivity": 5.34, "refractive_index_at_589_nm": 2.46, "refractive_index_at_589_nm_by_polarisation": {"perpendicular to the ab plane": 2.33, "along b": 2.53, "along a": 2.53}, "birefringence_at_long_wavelengths": 0.135, "birefringence_at_589_nm": 0.194, "abbe_number": 10, "onset_of_direct_absorption_at_1_per_μm_eV": 3.34, "onset_above_band_gap_eV": 0.77, "onset_of_direct_absorption_at_10_per_μm_eV": 3.48, "direct_absorption_at_589_nm_per_μm": 0, "efficiency_of_an_ideal_solar_cell_0.5_μm_thick_by_direct_absorption_percent": 1.6}, "structure": {"cell": {"a": 7.046, "b": 12.202, "c": 7.892, "beta": 107.33}, "sites": [["K", "2a", 0, 0, 0], ["K", "4g", 0, 0.3314, 0], ["Tm", "4h", 0, 0.1665, 0.5], ["Sc", "2d", 0, 0.5, 0.5], ["Se", "4i", 0.2424, 0, 0.7028], ["Se", "8j", 0.2301, 0.3373, 0.7022]], "relaxed_in": "r²SCAN+rVV10", "starting_structure": "a calculated one from the Alexandria database"}, "ground_state": {"method": "r²SCAN+rVV10", "program": "our DFT code", "energy_above_hull_meV_per_atom": 3, "magnetic_order_without_4f_moments": "none"}, "notes_on_the_results": {"notes": ["Every transition is moved up by 0.59 eV, which makes the least direct gap 3.21 eV, as in HSE06. The band gap in HSE06 is 2.57 eV, and without phonons nothing is absorbed between the two.", "The transition across r²SCAN+rVV10's least direct gap, at a point near k = (0, 0.85, 0), is forbidden or nearly so: its Kane energy 2|p|²/m is under 0.01 eV. The first transition at that point whose mean Kane energy is 1 eV or more lies 0.58 eV higher.", "Some polarisation reaches 1 per μm at 3.31 eV, and at 3.48 eV all of them do, a spread of 0.16 eV. The first polarisation lies along b and the last perpendicular to the ab plane, 90° apart.", "Up to 10 eV, the mean ε₂, smoothed by 0.1 eV, has peaks of 7.6 at 3.8 eV, 6.3 at 5.0 eV and 6.9 at 7.7 eV.", "Sunlight (AM1.5G) offers 5.3 mA/cm² above the band gap of 2.57 eV, of which a film 500 nm thick on a mirror, with no reflection at its front, absorbs 0.8 by direct transitions. With only the radiative loss of a perfect absorber with that gap, a film's efficiency would be 1.6%. With so indirect a gap a real film also absorbs with a phonon's help, as silicon does, and could be far more efficient."]}, "run_times": {"this_property": ["Our DFT code, HSE06 single point with band energies (12 atoms, 30 k-points, bands at 5 k-points): 3.1 min on 16 vCPUs (Intel Xeon).", "Our DFT code, r²SCAN+rVV10 single point with independent-particle optics (12 atoms, 63 k-points, 152 bands, k·p interpolation between the k-points): 2.9 min on 4 vCPUs (Intel Xeon).", "Our DFT code, r²SCAN+rVV10 single point with independent-particle optics (12 atoms, 63 k-points, 1 k-point for the optics, 41 empty bands): 48 s on 4 vCPUs (Intel Xeon).", "Together these used 65 vCPU-minutes."]}}